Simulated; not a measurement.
{"formula": "SrCaLaBiO6", "space_group": "P-4n2", "property": "orbital make-up of the electronic states", "method": {"name": "r²SCAN, with Löwdin's projections of the states", "program": "our DFT code", "known_error": "In our tests on 61 crystals, our DFT code and VASP agreed within 0.05 eV on a centre and 1 point on a share nine times in ten, but another choice of orbitals often changes a share by 10 to 60% of itself, and typically moves a centre by 0.1 eV, or by 0.3 for an early metal's d and 0.7 for a metal's p."}, "notes": ["Our DFT code projects the states on free atoms' orbitals, made orthogonal by Löwdin's method, and our own script averages over energy, so counts and shares are approximate.", "A shell's centre is the mean energy of the middle 80% of its filled states, over all its element's atoms, and its marks are the means around their 10% and 90% points. Its count includes its share of the bonds, so a formally empty shell has one too.", "What a shell has below the lowest energy that is counted, as in the 2s bands of N, O and F, is left out, so its count can be short.", "Energies are from the valence-band top, and states are counted down to −12 eV, or −17 for Bi 6s. A shell may have gaps between its marks, so its centre is a mean and needn't be a level. Weight in a distant band can pull a mark far out, and the centre too.", "The shares of the highest filled and the lowest empty state are means over any states that are degenerate with them. Those within 0.3 eV can differ, since a flatter band nearby can outweigh that state.", "The rest of the states lies in shells that aren't named, such as most elements' outer s, or in no orbital, as between the atoms. Most metals' empty p shells aren't projected on, so their neighbours' counts and shares take in part of that weight.", "The empty d shells of Sr and Ca are projected on for the shares, and not for the counts.", "The d shells of Sr, Ca and La are wide enough to take in part of the neighbours' states, so their weight in the filled states can be too high.", "The f shell of La is empty in the free atom, so its count is mixed in from other states, and its weight in the filled states depends much on the projection.", "r²SCAN puts the empty f levels of La too low, so their share of the lowest empty states can be too high.", "These states are calculated without spin–orbit coupling, which would split Bi 6p.", "The remaining notes are on the crystal's structure and ground state.", "The gap in r²SCAN is typically 20 to 30% too narrow, by our tests."], "values": {"filled_shells": {"La 5d": {"electrons_per_atom": 1.1, "centre_eV": -2.0, "lower_mark_eV": -3.6, "upper_mark_eV": -0.9}, "La 4f": {"electrons_per_atom": 0.2, "centre_eV": -0.96, "lower_mark_eV": -2.7, "upper_mark_eV": -0.3}, "Bi 6s": {"electrons_per_atom": 0.9, "centre_eV": -7.99, "lower_mark_eV": -9.0, "upper_mark_eV": -7.9}, "Bi 6p": {"electrons_per_atom": 1.1, "centre_eV": -3.5, "lower_mark_eV": -3.8, "upper_mark_eV": -2.9}, "O 2p": {"electrons_per_atom": 5.1, "centre_eV": -1.41, "lower_mark_eV": -3.5, "upper_mark_eV": -0.3}}, "shares_within_0.3_eV_of_the_valence_band_top_percent": {"O 2p": 95, "Ca 3d": 1, "Sr 4d": 1, "La 4f": 1, "the rest": 2}, "shares_within_0.3_eV_of_the_conduction_band_bottom_percent": {"O 2p": 40, "Bi 6s": 30, "Ca 3d": 6, "La 5d": 6, "La 4f": 3, "the rest": 13}, "shares_of_the_highest_filled_state_percent": {"O 2p": 98, "La 4f": 1, "the rest": 1}, "shares_of_the_lowest_empty_state_percent": {"O 2p": 39, "Bi 6s": 23, "La 4f": 4, "La 5d": 1, "the rest": 34}}, "structure": {"cell": {"a": 5.896, "c": 8.542}, "sites": [["Sr", "2c", 0, 0.5, 0.25], ["Ca", "2a", 0, 0, 0], ["La", "2d", 0, 0.5, 0.75], ["Bi", "2b", 0, 0, 0.5], ["O", "4e", 0, 0, 0.2578], ["O", "8i", 0.1598, 0.3159, 0.5117]], "relaxed_in": "r²SCAN", "starting_structure": "a calculated one from the Alexandria database"}, "ground_state": {"method": "r²SCAN", "program": "our DFT code", "energy_above_hull_meV_per_atom": 88, "magnetic_order": "none"}, "notes_on_the_results": {"notes": ["The remaining notes are on the crystal's structure and ground state.", "The crystal lies 88 meV per atom above another structure of this formula, one from the Materials Project in space group Pc."]}, "run_times": {"this_property": ["Our DFT code, r²SCAN single point with density of states, 2 runs (20 atoms, 75 k-points, 700-point k-mesh for the density of states): 75 to 85 s each on 16 vCPUs (Intel Xeon).", "Of these, the runs added for the analysis of the shells (methods run: r²SCAN) used 23 vCPU-minutes.", "Of these, the runs added for the analysis of the band edges (methods run: r²SCAN) used 20 vCPU-minutes.", "A calculation may also rest on runs that weren't added for it."]}}